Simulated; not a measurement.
{"formula": "GaS", "space_group": "P6_3/mmc", "property": "relaxed structure and ground state", "method": {"name": "HSEsol", "program": "dft", "in_general": "The crystal is relaxed with density functional theory in a plane-wave PAW code, using HSEsol, a hybrid of PBEsol with a quarter of exact exchange at short range, with spin. DFT starts from a learned potential's guess (PET-MAD or PET-OMat) where that lies near the starting structure, and from the starting structure too where the guess goes far. A few collinear magnetic orders are tried wherever a moment survives, and the relaxation keeps the starting symmetry unless such an order lowers it. All this is at 0 K, for perfectly ordered crystals, without zero-point energy, spin–orbit coupling, a Hubbard U or long-range dispersion forces. Here r²SCAN relaxes each crystal first and searches its magnetic orders. HSEsol then relaxes it again on a coarser k-mesh, and its energy is corrected to the usual mesh by the change that r²SCAN shows between the two. In HSE06, where we tested it, that leaves an error of about 2 meV per atom in an insulator, and up to 20 in a metal. Where both functionals give a crystal no moments and a gap of over 0.15 eV, and r²SCAN shows that the coarser mesh displaces its structure, that is corrected in the same way.", "caveats": ["HSEsol keeps HSE06's screening length, which HSE06's authors chose partly by its agreement with 13 solids' measured band gaps, and this crystal may have been among them."]}, "values": {"volume_Å3_per_atom": 22.11, "density_g_per_cm3": 3.82, "formation_energy_eV_per_atom": -0.763, "band_gap_eV": 2.51, "least_direct_gap_eV": 2.94, "magnetic_order": "none"}, "structure": {"cell": {"a": 3.561, "c": 16.101}, "sites": [["Ga", "4f", "1/3", "2/3", 0.1743], ["S", "4f", "1/3", "2/3", 0.6081]], "relaxed_in": "HSEsol", "starting_structure": "a measured one from the Crystallography Open Database", "before_relaxation": {"space_group": "P6_3/mmc", "cell": {"a": 3.585, "c": 15.5}, "sites": [["Ga", "4f", "1/3", "2/3", 0.17], ["S", "4f", "1/3", "2/3", 0.6]]}}, "measured": ["Measured at an unlisted temperature: a = 3.585 Å and c = 15.500 Å (Wyckoff, Crystal Structures, volume 1, 1963; COD 9008966). The relaxed volume is 2.5% larger. In the measured cell, the relaxed fractional coordinates put every atom within 0.13 Å of its measured place."], "notes_on_the_results": {"notes": ["Relaxed GaS: space group P6_3/mmc, 8 atoms in the primitive cell, 22.11 Å³ per atom, 3.82 g/cm³", "Neighbours: Ga has 3 S at 2.32 Å and 1 Ga at 2.44 Å [GaS₃, with angles of 101°]. S has 3 Ga at 2.32 Å.", "The strongest bonds, judged by their lengths, form layers, and the shortest contact between those is S–S at 4.04 Å.", "Formation energy: −0.763 eV per atom, from α-Ga (space group Cmce) and orthorhombic S₈ (space group Fddd).", "Magnetism: no moments.", "r²SCAN had relaxed the crystal to 22.56 Å³ per atom.", "Band gap (HSEsol): 2.51 eV, indirect, from Γ to M. The least direct gap is 2.94 eV, at Γ. On this structure r²SCAN's gap is 2.16 eV, and its least direct gap is 2.56 eV."]}, "run_times": {"this_calculation": ["r²SCAN single point, 3 runs (8 atoms): from 3 s (54 k-points) to 9 s (98 k-points, spin-polarised) on 4 vCPUs (Intel Xeon), summing to 18 s.", "r²SCAN relaxation, 2 runs (8 atoms): 17 s (363 k-points, 4 steps) and 21 s (98 k-points, 9 steps) on 4 vCPUs (Intel Xeon).", "HSEsol relaxation (8 atoms, 54 k-points, 5 steps): 61 s on 16 vCPUs (Intel Xeon).", "r²SCAN single point with band energies, 2 runs (8 atoms, 98 k-points): 4 s (bands at 8 k-points) and 19 s (bands at 53 k-points) on 4 vCPUs (Intel Xeon).", "HSEsol single point with band energies (8 atoms, 98 k-points, bands at 2 k-points): 3.0 min on 16 vCPUs (Intel Xeon).", "Together these used 69 vCPU-minutes."]}}